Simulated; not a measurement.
{"formula": "La8Ru3Ir2", "space_group": "C2/m", "property": "Mössbauer parameters", "of": {"nucleus": "99Ru"}, "method": {"name": "r²SCAN", "program": "dft", "known_error": "In our tests its isomer shifts missed 11 measured ones by 0.06 mm/s on average, of a range of 1.9."}, "notes": ["The parameters are for atoms at rest. Velocities are for the γ ray of 89.4 keV. The coupling is eQVzz, for the excited level's tabulated quadrupole moment Q of +231 mb (Stone, IAEA, INDC(NDS)-0833, 2021). A site's number counts its element's sites in the structure's order.", "The isomer shift is against Ru metal, from the density at the nucleus by a straight line that is fitted to the measured shifts of 11 sites. Four of those are complex ions, which we calculated in salts of our own choice. We haven't compared this nucleus's calculated couplings with measured ones.", "Spin–orbit coupling is left out, which can move the gradients at and beside Ir. In our tests it moved some heavy elements' by next to nothing, and Bi's in Bi₂Se₃ by over half.", "Where the asymmetry is near 1, the signs and Vzz's axis say little."], "caution": "The crystal's structure or ground state is in some doubt; see the notes after the results.", "structure": {"cell": {"a": 12.92, "b": 8.536, "c": 7.092, "beta": 90.26}, "sites": [["La", "4i", 0.1115, 0, 0.3288], ["La", "4i", 0.3838, 0, 0.6599], ["La", "8j", 0.1285, 0.2492, 0.834], ["Ru", "2a", 0, 0, 0], ["Ru", "4h", 0, 0.2686, 0.5], ["Ir", "4i", 0.2467, 0, 0.9952]], "relaxed_in": "r²SCAN", "starting_structure": "a calculated one from the Alexandria database"}, "values": {"sites": {"Ru1": {"isomer_shift_mm_per_s": -0.06, "quadrupole_coupling_mm_per_s": 0.57, "Vzz_1e21_V_per_m2": 7.36, "asymmetry": 0.95, "Vzz_axis": "at 25° to its shortest bond (to La)"}, "Ru2": {"isomer_shift_mm_per_s": 0.31, "quadrupole_coupling_mm_per_s": -0.29, "Vzz_1e21_V_per_m2": -3.7, "asymmetry": 0.4, "Vzz_axis": "at 48° to its shortest bond (to La)"}}, "mean_isomer_shift_mm_per_s": 0.19}, "ground_state": {"method": "r²SCAN", "program": "dft", "energy_above_hull_meV_per_atom": 36, "magnetic_order": "none"}, "notes_on_the_results": {"notes": ["By Löwdin's projections, Ru1's d orbitals hold 7.59 electrons, and dxy + dx²−y² − (dxz + dyz)/2 − dz² is −0.03, with z along the axis of Vzz; Ru2's d orbitals hold 7.64 electrons, and dxy + dx²−y² − (dxz + dyz)/2 − dz² is −0.03, with z along the axis of Vzz. These counts move charge from anions to cations, so they compare only between sites with like neighbours, and to about 0.03 electron. A positive imbalance makes Vzz more positive, but uneven p orbitals, which aren't counted, often outweigh it.", "The remaining notes are on the crystal's structure and ground state.", "Started from a learned potential's guess instead, DFT relaxes the crystal into another form, with space group C2/m and 29.89 Å³ per atom, which is 9 meV per atom lower.", "Another structure of this formula, one from Alexandria in space group C2/m too but with its atoms arranged differently, lies 8 meV per atom below the crystal."]}, "run_times": {"this_property": ["r²SCAN single point with electric field gradients, 2 runs (13 atoms): 25 s (240 k-points) and 32 s (480 k-points) on 16 vCPUs (AMD EPYC).", "r²SCAN single point (13 atoms, 240 k-points): 29 s on 16 vCPUs (AMD EPYC).", "Together these used 23 vCPU-minutes."]}}